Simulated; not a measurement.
{"defect": "Zr in place of Si", "place": "2.5 Å into the amorphous SiO₂ from interface 4, the lower (001) face of Si under SiO₂", "stack": "Hf₀.₅Zr₀.₅O₂/SiO₂ on Si(001)", "series": ["Zr on the Si site of amorphous SiO₂ in a stack of Hf₀.₅Zr₀.₅O₂/SiO₂ on Si(001), by its depth at interface 3, the second interface of SiO₂ with Hf₀.₅Zr₀.₅O₂"], "model": "The clean cell has 289 atoms and is 10.9 × 10.9 Å in the plane. It repeats 16 Å of Si, 6 Å of amorphous SiO₂, 10 Å of amorphous Hf₀.₅Zr₀.₅O₂ and 6 Å of amorphous SiO₂, with no vacuum. The cell is a periodic stack of 16 Å of Si(001), at its own r²SCAN lattice in the plane, and 10 Å of amorphous Hf₀.₅Zr₀.₅O₂, of about 7.5 g/cm³, with 6 Å of amorphous SiO₂ between them on each side. The channel's two faces have 24 Si–O and 4 Si–H bonds, and 2 Si–Si between their own atoms. The film has just enough oxygen to close every shell. The learned potentials NEP89 and PET-MAD melted the film and cooled it over about 160 ps, with restraints that kept the faces' chosen bonds, the layers and a small dipole, and kept it from crystallising. It was chosen from several such quenches for a clean gap and a weak field in the channel, in r²SCAN, as HfO₂/SiO₂ on Si(001), whose elements were then changed. r²SCAN made and undid 12 defects in it, to let it settle, and relaxed its atoms and its period. A real interface has many local structures, and this is only one model.", "method": "Plane-wave PAW DFT in our DFT code, with waves that fade out about a cutoff of 510 eV and end at 561, the one k-point (¼, ¼, ¼) and 0.01 eV of Gaussian smearing. The meta-GGA r²SCAN and the screened hybrid HSE06 each relaxed all the atoms, at a fixed lattice. The learned potential PET-MAD, which knows no charge, relaxed 48 starts near this site and proposed 12 forms. Rough neutral single points, and then the relaxed states' orbitals, suggested which charges could be stable with the Fermi level between about -1.6 and 2.7 eV on HSE06's scale below. No charge past ±4 was tried, nor past ±2 in a cell that differs from the clean one only by an O atom or an added H. r²SCAN relaxed the likeliest forms, and some that were built by rule, with the charge 0 or −1. In each charge that it held, it also relaxed any new form among the lowest two that another learned potential found from those forms and 32 or more distortions. That search had two rounds, whose starts and forms are counted together, repeats included. The second had more and other distortions, and handed up to twice as many forms to r²SCAN. HSE06 relaxed the lowest of them and further starts, with the charge 0 or −1. Each charge's lowest state was then solved again, in every functional, with a free spin and a search for lower electronic states. A charge counts only if it stays at the defect. Its periodic images are removed by this study's own solution of Komsa and Pasquarello's model, with a Gaussian charge and a fitted dipole between layers of calculated permittivity, lined up at the far atoms. As a check, HSE06 relaxed each state again in a cell of twice the area, without that search. A layer's band edges are calculated apart, in the same functional on a k-mesh, and lined up by the potential at its inner atoms. They are the bulk material's, and lack a thin layer's confinement, though a monolayer's are those of the lone sheet. A crystal's have r²SCAN's shift from spin–orbit coupling, which nothing else has, and a glass's lie in the tails of its bands. No energy has vibrations or temperature.", "known_errors": "Against 10 measured levels of dangling bonds at Si and SiC under SiO₂, HSE06 was 0.58 eV off on average (28% of the gap). That failed our check, as it did no better between like cases than predicting no change. On Si its +1/0 levels were on average 0.31 eV too low (28%), and its 0/−1 levels 0.13 eV too high (12%). On SiC those of a C adatom over a second-layer C, which may not be the measured centre, were 2.01 eV too high (62%). Against 46 measured levels of main-group defects in bulk crystals, placed in the middle of such stacks' channels, HSE06 gave a value for 43, and was 0.13 eV off on average (7% of the gap). That missed our marks, but beat predicting no change between like cases. Against 24 measured levels of transition metals placed likewise, HSE06 was 0.18 eV off on average (13% of the gap). That passed our check. Against 9 measured levels in insulators, which are less surely assigned, HSE06 gave a value for 7, and was 0.54 eV off on average (8% of the insulator's calculated gap), mostly too low. That missed our marks, but beat predicting no change between like cases. Against 36 measured valence offsets at insulators, HSE06 was 0.73 eV off on average (36% of their size), mostly too low. That missed our marks, but beat predicting no change between like cases. HSE06's isotropic hyperfine couplings were a median of 22% from 9 measured ones. That missed our marks, but beat predicting no change between like cases. This stack's HSE06 barrier for holes from Si into amorphous SiO₂, as a mean over its interfaces, is 0.60 eV (13%) under the median of 4 laboratories' measurements. This stack's HSE06 barrier for electrons from the valence edge of Si into amorphous SiO₂, as a mean over its interfaces, is 0.63 eV (15%) under the median of 2 laboratories' measurements. A 4×4 k-mesh moved r²SCAN's formation energies of seven defects by up to 0.03 eV (about 1%) in a stack on Si that is 12 Å wide, and a Si vacancy's by 0.18 eV (about 5%) in one of 11 Å. The search for forms had one round unless the method says two, and it can miss a lower one, above all in a glass. After one round, a harder search put some charge over 0.1 eV lower in r²SCAN in 18 of 70 random defects, by 0.55 eV on average (19% of those formation energies) and up to 1.3. After two, a third round did so in 8 of 50 others, by 0.47 eV on average (23% of those formation energies) and up to 1.0. A state with fewer than two unpaired electrons had our DFT code's light search for lower electronic states, and its standard one lowered none of 180 such states. In 139 defects, VASP's r²SCAN levels on the same structures differed by 0.02 eV on average (0.8% of the first layer's HSE06 gap).", "notes": ["None of the other charges that were tried gave HSE06 a deep level in that range. This cell can't show a shallow level.", "The defect may have further levels in its own layer's wider gap, since a charge whose orbital lies in the bands of Si can't be kept on it here."], "conventions": "Edges, levels and orbitals count from each functional's own valence edge of Si, where that layer comes nearest to the defect. A formation energy has the Fermi level there, and exchanges atoms with hcp Zr and Si. A solid element has its r²SCAN structure, a dense k-mesh, and no spin unless it's Cr, Mn, Fe, Co or Ni. A hybrid's energy for a metal is a doubtful zero, as the program often warned there of an unstable state, and its search lowered Co and Ni by 0.1 to 0.3 eV an atom. Atoms keep their numbers in the clean stack. The near atoms' places count from the defect's centre, with z across the layers. Each is at its periodic image nearest that, so a bond may cross the cell's edge. An IAO charge is an atom's charge in our DFT code's intrinsic atomic orbitals.", "the_site_in_the_clean_stack_in_HSE06": {"atoms": [{"atom": "Si154", "bonds_angstrom": ["O 1.603", "O 1.614", "O 1.642", "O 1.647"], "bond_angles_degrees": [105.8, 106.2, 109.2, 109.2, 110.3, 115.9], "iao_charge": 1.8}]}, "band_edges_eV": {"HSE06": {"Si": {"valence": 0.0, "conduction": 1.13}, "amorphous Hf₀.₅Zr₀.₅O₂": {"valence": -3.29, "conduction": 2.02}, "amorphous SiO₂": {"valence": -3.81, "conduction": 3.66}}, "HISS": {"Si": {"valence": 0.0, "conduction": 1.41}, "amorphous Hf₀.₅Zr₀.₅O₂": {"valence": -3.7, "conduction": 2.41}, "amorphous SiO₂": {"valence": -4.33, "conduction": 4.21}}, "TASK": {"Si": {"valence": 0.0, "conduction": 1.0}, "amorphous Hf₀.₅Zr₀.₅O₂": {"valence": -3.05, "conduction": 1.95}, "amorphous SiO₂": {"valence": -3.59, "conduction": 4.9}}, "r²SCAN": {"Si": {"valence": 0.0, "conduction": 0.76}, "amorphous Hf₀.₅Zr₀.₅O₂": {"valence": -2.8, "conduction": 1.42}, "amorphous SiO₂": {"valence": -3.23, "conduction": 3.14}}, "G₀W₀ from HSE06, in the bulk crystal, on HSE06's scale, with no like correction to the defect's levels": {"known_error": "G₀W₀'s edges aren't shown to be better than the hybrids'. It has no vertex terms or vibrations, its gap of Si is 1.41 eV, or 26% over the 1.12 measured at room temperature, and a start from r²SCAN made seven crystals' gaps 6 to 15% narrower.", "Si": {"valence": -0.55, "conduction": 0.86}}}, "lowest held charges as the Fermi level rises through the gap of Si": {"HSE06": ["0"], "HISS": ["0"], "TASK": ["0"], "r²SCAN": ["0"]}, "charge_states": [{"charge": "0", "formation_energy_eV": {"HSE06": -1.25, "HISS": -1.23, "r²SCAN": -1.31}, "in_HSE06": {"net_spin_moment_mu_B": 0, "atoms": [{"atom": "Zr290", "bonds_angstrom": {"O171": 1.913, "O180": 1.917, "O177": 1.985, "O118": 2.01}, "bond_angles_degrees": [93.3, 100.4, 104.0, 106.7, 118.9, 126.2], "iao_charge": 1.65}], "new_bonds_angstrom": {"O118–Zr290": 2.01, "O171–Zr290": 1.91, "O177–Zr290": 1.98, "O180–Zr290": 1.92}, "largest_move_of_a_host_atom_angstrom": {"within 5 Å": 0.59, "beyond": 0.17}, "included_correction_for_periodic_images_eV": 0.0, "near_atoms_angstrom": {"Zr290": [0.0, 0.0, 0.0], "O171": [0.7, 0.47, -1.72], "O180": [1.31, -1.37, 0.28], "O177": [-1.69, -1.0, -0.32], "O118": [0.39, 1.2, 1.56], "O108": [-1.1, -0.61, 2.54], "Si8": [-0.01, 0.58, 3.0], "Si257": [-2.27, -2.44, 0.05], "Si203": [2.79, -1.96, 0.03], "O199": [-2.23, 2.5, -0.83], "Hf170": [0.61, -0.61, -3.36], "O162": [-1.39, -0.63, -3.25], "O213": [-1.04, -3.52, -0.13], "O186": [0.66, -2.65, -2.82], "O155": [3.79, -0.83, -0.61], "O117": [-2.75, -2.45, 1.6], "O232": [2.22, 3.24, -1.11]}}, "change of HSE06's formation energy in a cell of twice the area, eV": 0.0}], "to_add_to_HSE06's_formation_energies_eV": {"with Si from amorphous SiO₂ that is in equilibrium with the element O": -8.58}, "charges_tried_and_not_held": {"HSE06": {"−1": "an electron lay in the stack's own empty states, wholly or in part"}, "r²SCAN": {"−1": "an electron lay in the stack's own empty states, wholly or in part"}}, "agreement_of_the_functionals": {"formation_energies_of_one_sign": "1 of 1"}, "run_times": ["r²SCAN relaxation in our DFT code (289 atoms): 153 s on 16 vCPUs (AMD EPYC).", "search of the defect's forms with the learned potential PET-MAD, 2 runs (289 atoms): 276 to 410 s each on 16 vCPUs (AMD EPYC).", "r²SCAN single point with a search for lower states in our DFT code (289 atoms): 189 s on 32 vCPUs (AMD EPYC).", "r²SCAN rough single points on the proposed forms in our DFT code, 2 runs (289 atoms): 94 to 219 s each on 16 vCPUs (Intel Xeon 6975P-C).", "r²SCAN relaxation in our DFT code, 4 runs (289 atoms): 15 to 27 s each on one H100.", "relaxations with a learned potential, and not DFT, 2 runs (289 atoms): 8 to 13 s each on one shared H100.", "r²SCAN single point with a search for lower states in our DFT code (289 atoms): 19 s on one H100.", "HSE06 relaxation in our DFT code (289 atoms): 484 s on 32 vCPUs (AMD EPYC).", "HSE06 single point with a search for lower states in our DFT code (289 atoms): 1,316 s on 32 vCPUs (AMD EPYC).", "HSE06 relaxation in our DFT code, 3 runs (289 to 578 atoms): 23 to 79 s each on one H100.", "HSE06 single point with a search for lower states in our DFT code (289 atoms): 69 s on one H100.", "HISS single point with a search for lower states in our DFT code (289 atoms): 97 s on one H100.", "HISS single point with a search for lower states in our DFT code (289 atoms): 1,552 s on 32 vCPUs (AMD EPYC).", "TASK single point with a search for lower states in our DFT code (289 atoms): 27 s on one H100.", "TASK single point with a search for lower states in our DFT code (289 atoms): 173 s on 32 vCPUs (AMD EPYC).", "HSE06 relaxation in our DFT code (578 atoms): 70 s on one H200."]}